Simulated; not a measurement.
{"series": "Exchange of Cl in CoCl2(tmeda) with a co-reactant, in the gas", "what_changes": "the co-reactant", "about": "These values are gathered from the members' own records, and the series may have further members that aren't given here. A pair of members is compared in the methods that have both. The methods disagree on it if two put it in opposite orders, each by more than any stated margin, and it's otherwise too close to tell if one is within that margin. Signs are counted likewise. A percentage is null where the mean size is within the margin. Agreement between methods doesn't show that they're right.", "quantities": [{"quantity": "the reaction's enthalpy at 298 K, in kJ/mol", "methods_and_checks": ["Single points, in Gaussian bases, on PBE0-D3(BJ) structures, with shared vibrational and spin–orbit terms. CCSD(T) is in a triple-zeta basis, with MP2's correction to quadruple zeta. A member may never have been made. The check that follows covers only the members that are marked as within it. On 30 measured exchange enthalpies (nearly all the mean, per ligand, of replacing all of a centre's halides, methyls or hydrides with HF or water), ωB97M-V is off by a mean of 5 kJ/mol (11%), and passes the marks that were set beforehand."], "members": [{"member": "H2, which leaves H on the centre and gives H–Cl", "ωB97M-V": 166.8, "PBE0-D3(BJ)": 166.9, "r²SCAN-D4": 169.4, "ωB97M(2)": 166.9, "CCSD(T)": 166.7}, {"member": "SiH4, which leaves H on the centre and gives SiH3–Cl", "ωB97M-V": 93.0, "PBE0-D3(BJ)": 95.1, "r²SCAN-D4": 92.0, "ωB97M(2)": 94.9, "CCSD(T)": 94.0}, {"member": "HF, which leaves F on the centre and gives H–Cl", "ωB97M-V": 49.2, "PBE0-D3(BJ)": 54.6, "r²SCAN-D4": 47.9, "ωB97M(2)": 51.4, "CCSD(T)": 49.4}, {"member": "NH3, which leaves NH2 on the centre and gives H–Cl", "ωB97M-V": 136.1, "PBE0-D3(BJ)": 137.4, "r²SCAN-D4": 130.5, "ωB97M(2)": 132.4}, {"member": "H2O, which leaves OH on the centre and gives H–Cl", "ωB97M-V": 100.1, "PBE0-D3(BJ)": 104.2, "r²SCAN-D4": 96.6, "ωB97M(2)": 98.0, "CCSD(T)": 94.7}], "agreement": {"margin": 4.0, "all methods": {"on_each_member's_sign": {"agree": 5, "disagree": 0}, "on_each_pair's_order": {"agree": 9, "disagree": 0, "too_close_to_tell": 1}}, "PBE0-D3(BJ) against ωB97M-V": {"on_each_member's_sign": {"agree": 5, "disagree": 0}, "on_each_pair's_order": {"agree": 10, "disagree": 0}, "mean_difference": 2.6, "mean_absolute_difference_as_percent_of_the_mean_size": 2.4, "mean_absolute_difference_in_changes_between_members_as_percent_of_their_mean_size": 4.8}, "r²SCAN-D4 against ωB97M-V": {"on_each_member's_sign": {"agree": 5, "disagree": 0}, "on_each_pair's_order": {"agree": 10, "disagree": 0}, "mean_difference": -1.76, "mean_absolute_difference_as_percent_of_the_mean_size": 2.6, "mean_absolute_difference_in_changes_between_members_as_percent_of_their_mean_size": 6.8}, "ωB97M(2) against ωB97M-V": {"on_each_member's_sign": {"agree": 5, "disagree": 0}, "on_each_pair's_order": {"agree": 9, "disagree": 0, "too_close_to_tell": 1}, "mean_difference": -0.32, "mean_absolute_difference_as_percent_of_the_mean_size": 1.8, "mean_absolute_difference_in_changes_between_members_as_percent_of_their_mean_size": 5.7}, "CCSD(T) against ωB97M-V": {"on_each_member's_sign": {"agree": 4, "disagree": 0}, "on_each_pair's_order": {"agree": 5, "disagree": 0, "too_close_to_tell": 1}, "mean_difference": -1.08, "mean_absolute_difference_as_percent_of_the_mean_size": 1.6, "mean_absolute_difference_in_changes_between_members_as_percent_of_their_mean_size": 5.4}}}, {"quantity": "the saddle point's enthalpy over the separate reactants at 298 K, in kJ/mol", "methods_and_checks": ["Single points, in Gaussian bases, on PBE0-D3(BJ) structures, with shared vibrational and spin–orbit terms. CCSD(T) is in a triple-zeta basis, with MP2's correction to quadruple zeta. A member may never have been made. The check that follows covers only the members that are marked as within it. A check on 9 measured activation energies (of β-hydride elimination from alkyls of B, Al and Ga, and of the decay of SiH4, Si2H6 and GeH4) missed its marks, as only 5 gave a saddle in PBE0. With ωB97M-V added for such saddles, 9 of the same cases give one, and ωB97M-V is off by a mean of 10 kJ/mol (6.3%), and most on Si2H6, whose saddle lies under its products. Its changes between like molecules are 83% off, and too few are clear for a verdict. Any complex of the two reactants isn't calculated here. Where a Lewis acid meets a base such as NH3 or H2O, the barrier from their complex can be higher by 100 kJ/mol or more."], "members": [{"member": "H2, which leaves H on the centre and gives H–Cl", "note": "PBE0-D3(BJ) gave no saddle here that could be followed down to both sides, so for this barrier the structures and vibrations of the saddle and the reactants are ωB97M-V's. In enthalpy the saddle lies below the separate products, so parting those takes more than this barrier. Oxidative addition followed by reductive elimination, a common path on a centre with d electrons to spare, wasn't searched.", "ωB97M-V": 123.7, "PBE0-D3(BJ)": 103.8, "r²SCAN-D4": 101.1, "ωB97M(2)": 123.9, "CCSD(T)": 122.0}, {"member": "SiH4, which leaves H on the centre and gives SiH3–Cl", "note": "Oxidative addition followed by reductive elimination, a common path on a centre with d electrons to spare, wasn't searched.", "ωB97M-V": 109.1, "PBE0-D3(BJ)": 99.7, "r²SCAN-D4": 95.3, "ωB97M(2)": 113.6}, {"member": "HF, which leaves F on the centre and gives H–Cl", "note": "In enthalpy the saddle lies below the separate products, so parting those takes more than this barrier.", "ωB97M-V": 7.3, "PBE0-D3(BJ)": 7.5, "r²SCAN-D4": 2.9, "ωB97M(2)": 15.9}], "agreement": {"margin": 4.0, "all methods": {"on_each_member's_sign": {"agree": 2, "disagree": 0, "too_close_to_tell": 1}, "on_each_pair's_order": {"agree": 3, "disagree": 0}}, "PBE0-D3(BJ) against ωB97M-V": {"on_each_member's_sign": {"agree": 3, "disagree": 0}, "on_each_pair's_order": {"agree": 3, "disagree": 0}, "mean_difference": -9.7, "mean_absolute_difference_as_percent_of_the_mean_size": 12.3, "mean_absolute_difference_in_changes_between_members_as_percent_of_their_mean_size": 17.3}, "r²SCAN-D4 against ωB97M-V": {"on_each_member's_sign": {"agree": 2, "disagree": 0, "too_close_to_tell": 1}, "on_each_pair's_order": {"agree": 3, "disagree": 0}, "mean_difference": -13.6, "mean_absolute_difference_as_percent_of_the_mean_size": 17.0, "mean_absolute_difference_in_changes_between_members_as_percent_of_their_mean_size": 15.6}, "ωB97M(2) against ωB97M-V": {"on_each_member's_sign": {"agree": 3, "disagree": 0}, "on_each_pair's_order": {"agree": 3, "disagree": 0}, "mean_difference": 4.43, "mean_absolute_difference_as_percent_of_the_mean_size": 5.5, "mean_absolute_difference_in_changes_between_members_as_percent_of_their_mean_size": 7.2}}}]}